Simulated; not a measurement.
{"formula": "InSbSe", "space_group": "Pm", "property": "lattice thermal conductivity", "of": {"temperature_K": 600}, "method": {"name": "the phonons' Boltzmann equation with three-phonon, four-phonon and isotope scattering, and wave-like tunnelling between branches, on forces from r²SCAN+rVV10", "program": "The DFT code, phono3py 4.13 and FourPhonon 1.3, with our own scripts for the force constants", "known_error": "In our test of r²SCAN+rVV10 near 300 K on 14 crystals of layers or chains, and none of molecules, it was typically a factor of 1.4 from the measured value, and mostly too high."}, "notes": ["The crystal is taken as perfectly ordered, and any mixing of its elements on one kind of site, as in a solid solution, would usually lower the conductivity, and greatly if their masses differ widely.", "The conductivity is a mean over directions, for the perfect lattice as it is at 0 K, whether or not that survives to this temperature.", "The force constants were fitted to the forces in 244 randomly displaced supercells, with Born charges found by perturbation theory with r²SCAN.", "Across weak bonds the value is the least sure: in three layered crystals, other random supercells moved it by 11 to 24%, and the ratio of the best direction to the worst by up to 37%.", "The strongest bonds set the cubic forces' share, which says little of a loosely held atom.", "The carriers' medians are weighted by the heat that each mode carries, and that of the free path needn't be the product of the other two. These medians follow whichever modes still carry the heat, so more scattering can raise them.", "The carriers' speed along a direction is only its part that way, and the figures that name no direction are of the mean.", "Branches are counted from the lowest at each wavevector.", "The phonons' mesh has 1,881 wavevectors, and a listed mode's share of the heat is that of all its equivalent wavevectors together. The modes nearest Γ also stand for the longer waves that the mesh misses, so their shares, and those of the lowest frequencies, depend on the mesh. The four-phonon rates are sampled at random, so the lifetime and share of a mode that is scattered mostly that way can be far off.", "Tunnelling between branches is in the conductivity, and is left out of the shares of the heat and of the medians.", "The grains' walls are taken to scatter every phonon. The values by axis within one grain have the bulk crystal's tunnelling.", "An element's sites are numbered in the order in which the structure lists them.", "Wavevectors q are in the reciprocal axes of the conventional cell.", "The values leave out spin–orbit coupling.", "The remaining notes are on the crystal's structure and ground state.", "Without spin–orbit coupling, a narrow gap in r²SCAN+rVV10 of a compound of Sb, Te, Hg or Tl can be too wide as well as too narrow."], "caution": "Some of these results are doubtful; see the notes after them.", "values": {"conductivity_W_per_m_K": 1.4, "conductivity_by_axis_W_per_m_K": {"a": 0.92, "b": 2.9, "c": 0.46}, "principal_conductivities_W_per_m_K": [0.41, 0.92, 2.9], "isotopically_pure_conductivity_W_per_m_K": 1.4, "conductivity_in_100_nm_grains_W_per_m_K": 1.1, "conductivity_by_axis_within_one_100_nm_grain_W_per_m_K": {"a": 0.67, "b": 2.3, "c": 0.35}, "frequency_below_which_heat_is_carried_in_100_nm_grains_cm-1": {"50%": 36, "90%": 73}, "percent_of_heat_by_the_lowest_three_branches_in_100_nm_grains": 61, "lattice_thermal_diffusivity_mm2_per_s": 1.2, "isochoric_heat_capacity_MJ_per_m3_K": 1.23, "heat_carriers": {"median_free_path_nm": 16, "median_speed_km_per_s": 1.3, "median_lifetime_ps": 12, "percent_of_heat_capacity_that_carries_half_the_heat": 2.7}, "heat_carriers_along_the_best_direction": {"median_speed_km_per_s": 1.2, "median_lifetime_ps": 10.0, "percent_of_heat_capacity_that_carries_half_the_heat": 2.4}, "heat_carriers_along_the_worst_direction": {"median_speed_km_per_s": 0.79, "median_lifetime_ps": 17, "percent_of_heat_capacity_that_carries_half_the_heat": 0.46}, "frequency_below_which_heat_is_carried_cm-1": {"50%": 31, "90%": 71}, "percent_of_heat_by_frequency_cm-1": {"0 to 10": 7, "10 to 20": 23, "20 to 30": 19, "30 to 40": 14, "40 to 50": 11, "50 to 60": 9, "60 to 70": 6, "70 to 80": 7, "over 80": 3}, "percent_of_heat_by_branch": {"1": 19, "2": 23, "3": 26, "4": 9, "5": 11, "6": 7, "7 to 18": 6}, "modes_that_carry_the_most_heat": [{"branch": 3, "at": "q = (0, 1/19, 0)", "equivalent_wavevectors": 2, "frequency_cm-1": 15, "speed_km_per_s": 3.4, "lifetime_ps": 94, "percent_of_heat": 3.2}, {"branch": 3, "at": "q = (1/11, 1/19, 0)", "equivalent_wavevectors": 4, "frequency_cm-1": 19, "speed_km_per_s": 2.9, "lifetime_ps": 47, "percent_of_heat": 2.1}, {"branch": 3, "at": "q = (0, 1/19, 1/9)", "equivalent_wavevectors": 4, "frequency_cm-1": 18, "speed_km_per_s": 3.0, "lifetime_ps": 34, "percent_of_heat": 1.8}, {"branch": 2, "at": "q = (1/11, 0, 0)", "equivalent_wavevectors": 2, "frequency_cm-1": 7, "speed_km_per_s": 1.6, "lifetime_ps": 220, "percent_of_heat": 1.7}, {"branch": 3, "at": "q = (1/11, 1/19, −1/9)", "equivalent_wavevectors": 4, "frequency_cm-1": 21, "speed_km_per_s": 2.9, "lifetime_ps": 29, "percent_of_heat": 1.4}, {"branch": 2, "at": "q = (0, 1/19, 0)", "equivalent_wavevectors": 2, "frequency_cm-1": 8, "speed_km_per_s": 1.8, "lifetime_ps": 120, "percent_of_heat": 1.2}, {"branch": 3, "at": "q = (1/11, 0, 0)", "equivalent_wavevectors": 2, "frequency_cm-1": 13, "speed_km_per_s": 2.6, "lifetime_ps": 57, "percent_of_heat": 1.2}, {"branch": 1, "at": "q = (0, 1/19, 1/9)", "equivalent_wavevectors": 4, "frequency_cm-1": 8, "speed_km_per_s": 1.6, "lifetime_ps": 58, "percent_of_heat": 0.9}], "heat_capacity_weighted_anharmonic_linewidth_percent_of_frequency": 2.4, "that_linewidth_without_four_phonon_scattering_percent": 1.4, "cubic_forces_at_classical_thermal_displacements_percent_of_harmonic": 27, "four_phonon_percent_of_heat_carrying_phonons_scattering": 23, "tunnelling_percent_of_conductivity": 3}, "structure": {"cell": {"a": 6.799, "b": 4.072, "c": 7.56, "beta": 106.9}, "sites": [["In", "1a", 0, 0, 0], ["In", "1b", 0.4662, 0.5, 0.0224], ["Sb", "1a", 0.2002, 0, 0.3854], ["Sb", "1b", 0.4986, 0.5, 0.401], ["Se", "1a", 0.5966, 0, 0.864], ["Se", "1b", 0.0806, 0.5, 0.8069]], "relaxed_in": "r²SCAN+rVV10", "starting_structure": "a calculated one from the Alexandria database"}, "ground_state": {"method": "r²SCAN+rVV10", "program": "dft", "energy_above_hull_meV_per_atom": 29, "magnetic_order": "none"}, "notes_on_the_results": {"notes": ["The direction of the lowest principal value lies 1° from the normal to a and b.", "The conductivity would be 42% higher without four-phonon scattering, and 9% lower in the relaxation-time approximation.", "Our own correction for the longest sound waves, which phono3py's mesh samples poorly, gives 8% of the conductivity.", "Tunnelling isn't calculated again for the mean values without four-phonon scattering, with one isotope of each element and in grains, but is held at 0.05 W/(m K).", "By the fitted force constants, the lowest optical mode at Γ is 34 cm⁻¹, with 49% of its kinetic energy on Sb (25% on Sb2 and 23% on Sb1), 34% on In (18% on In1 and 17% on In2) and 17% on Se (15% on Se2); and the lowest mode of the waves that double the cell, at q = (1/2, 0, 0), is 11 cm⁻¹, with 65% of its kinetic energy on Sb (40% on Sb2 and 26% on Sb1), 20% on In (19% on In2) and 15% on Se (12% on Se1). Under 40 cm⁻¹ the fit can be off by tens of cm⁻¹, and can hide a weak instability.", "In its harmonic spectrum, by frozen waves, a mode at Γ or on the zone's boundary is too soft, beside the calculation's noise, to be sure of its frequency or that it's real."]}, "run_times": {"this_property": ["Drawing of randomly displaced supercells: 1 s on 4 vCPUs (AMD EPYC).", "r²SCAN+rVV10 single point, 108 runs: from 7 s (18 atoms, 3×3×3 k-mesh) to 21 s (30 atoms, 18 k-points) on 16 vCPUs (AMD EPYC), summing to 19 min.", "r²SCAN+rVV10 single point, 140 runs: from 9 s (18 atoms, 2×2×2 k-mesh) to 23 s (24 atoms, 2×2×2 k-mesh) on 4 vCPUs (AMD EPYC), summing to 39 min.", "r²SCAN DFPT permittivity and Born charges with their ground state (6 atoms, 120 k-points, further k-points of its own for the field's response): 9.0 min on 4 vCPUs (Intel Xeon Platinum 8259CL).", "phono3py and FourPhonon, phonon Boltzmann transport with three-phonon scattering and randomly sampled four-phonon processes, after a fit of force constants to given forces (6 atoms, 1,881 three-phonon q-points): 6.0 min on 16 vCPUs (Intel Xeon).", "Together these used 9.9 vCPU-hours."]}}